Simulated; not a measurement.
{"fragment": "H", "formula": "H", "covered_by": "acac*, 5 in the cell, or 3.4 a nm²", "abbreviations": {"acac": "acetylacetonate, C5H7O2"}, "face": "CoSi₂(111)", "about": "Part of a network of reactions for the thermal atomic layer deposition of CoSi2 on itself. The slab was cut from the crystal at rev-vdW-DF2's lattice (a = 5.349 Å), and is 10.7 Å thick, with its lowest 50% of atoms held and Si outermost. In rev-vdW-DF2 it had the lowest surface energy of 18 endings of 9 low-index faces that aren't polar, each in its smallest cell, at chemical potentials midway between those of the film's equilibria with its two neighbouring solids. In rev-vdW-DF2's tests of this slab with Cl, CO and an adatom, a finer k-mesh than the energies' moved an energy of adsorption by up to 0.02 eV (1.6%), a wider cell (where the site was the same) by 0.01 eV (1.2%), and more held layers by 0.09 eV (7.5%), where the percentages are of those energies' mean size.", "method": "Plane-wave PAW DFT in our DFT code. rev-vdW-DF2 made the structures and vibrations, from starts that learned potentials proposed, and r²SCAN+rVV10, optB88-vdW and RPBE are single points on those structures. optB88-vdW is close kin to rev-vdW-DF2, so their agreement shows little. RPBE has no dispersion, so it binds large fragments too weakly, to the slab and to each other. A star marks what is adsorbed. Energies are electronic, with no zero-point energy unless they say so. PET-MAD ran with D3 dispersion. The slab is Co48Si96, with its lowest 72 atoms held, in a cell of 1.49 nm² by 30 Å, with a dipole correction. Its k-mesh is 2×2 shifted for structures and 3×3 shifted for energies, which are extrapolated from a Gaussian smearing of 0.2 eV. Each energy had a search for lower electronic states. rev-vdW-DF2's also tested for a magnet, and the other methods have spin only where it found one. In a bond or a structure the slab's atoms are marked (s) and the layer's (l), and z is from the slab's highest atom under the layer alone. Atoms count as bonded within 1.22 times the sum of their covalent radii plus 0.1 Å, and hollows of different stacking aren't told apart. Wavenumbers are with the slab held still, so by the reduced mass the stretch of a bond to one of its atoms is too low, by up to about half where that atom is much the lighter. The layer is held still too, so the stretch of a heavy atom's bond to one of its light atoms can be several times too low. The layer's copies are spectators, and whatever the equation names is added to them. Every structure has that same count, which stay whole on the slab but are arranged anew, and its energy is taken against the layer alone, as its own search arranged it, which needn't be the lowest way. What is added can squeeze the spectators into the rest of a small cell, which can cost more than on a wide face at this coverage. Only a metal atom that is added, bare or in a complex, may bond to spectators, and not if one of its ligands is their like. Any other bond to one counts as another species, and so as another step. Whether such a layer would form, or last at a process's temperature, isn't tested here.", "the_layer_alone_in_rev-vdW-DF2": {"copies_by_their_bonds": {"O to 1 Si (×2)": 5}}, "known_errors": ["Against 9 binding energies of H, O and small molecules on Ru, Rh and Ir, derived from measurements, the mean absolute error was 0.33 eV (29% of the mean size) in rev-vdW-DF2, 0.49 (43%) in r²SCAN+rVV10, 0.33 (29%) in optB88-vdW and 0.29 (25%) in RPBE. In rev-vdW-DF2, all of them were too strong. RPBE's error is mostly that of NH₃ and two alkanes, which it binds too weakly or not at all. In rev-vdW-DF2, 7 differences between them of over 0.2 eV (0.61 on average) were 25% off, and 100% had the right sign. So rev-vdW-DF2 missed our pass mark (0.2 eV and 25%, with differences under 50% off and 85% right in sign). Trends between faces are barely tested. No measured case had a halogen, a precursor or a large ligand, or was on Mo or a compound.", "That check is of clean faces. Among spectators only two values were checked, water's binding among O on Ru and CO's barrier to burning among O on Rh (with 0.44 of a layer, against the measured 0.5), and the mean absolute error was 0.18 eV (20% of the mean size) in rev-vdW-DF2, 0.33 (37%) in r²SCAN+rVV10, 0.18 (21%) in optB88-vdW and 0.27 (30%) in RPBE. These are too few for a pass.", "A lower arrangement may exist. A fragment that is no step's reactant has seldom had such a start.", "Of 161 random states and tops on covered faces, a search twice as long from another seed found one lower by over 0.1 eV for 29 (18%), by 1.12 eV at most, and only a higher one for 25. It found one for 1 of the 2 that had none.", "In 14 random cases with no spin in the narrower cells, VASP's r²SCAN+rVV10 gave the saddles' heights over their two ends within 0.008 eV of this program's on average (1.0% of their mean size), and 0.04 eV at worst."], "search": "The learned potential PET-MAD relaxed 68 starts, and then 32 changes to the lowest. Some were set aside, as it bonded to a spectator (7 starts); a spectator broke up (5 starts). Another learned potential relaxed the lowest again. DFT relaxed 4 of the proposed structures.", "reaction": "0.5 H2(g) → H*", "its_energy_eV": {"covered": {"r²SCAN+rVV10": -0.34, "optB88-vdW": -0.2, "RPBE": -0.08, "signs": "agree"}, "clean": {"rev-vdW-DF2": -0.35, "r²SCAN+rVV10": -0.5, "optB88-vdW": -0.31, "RPBE": -0.27}}, "rise_from_the_clean_face_eV": {"r²SCAN+rVV10": 0.16, "RPBE": 0.19, "signs": "agree"}, "in_rev-vdW-DF2": {"bonded": "H to 1 Co", "bonded_on_the_clean_face": "H to 1 Co and 1 Si", "bonds_to_the_slab_Å": {"H1–Co(s)": [1.52]}, "bader_charge_e": -0.28, "work_function_eV": {"the_layer_alone": 2.95, "with_it": 2.92}, "wavenumbers_cm-1": "291 549 1910", "to_the_nearest_spectators_Å": ["H1–O(l) 2.31", "H1–H(l) 2.37", "H1–H(l) 2.93"], "structure_Å": "H1 0.00 0.00 0.76; Co(s) -0.28 0.35 -0.70; O(l) 1.03 -1.82 1.73; H(l) -1.31 1.38 2.17; H(l) 2.23 1.22 2.22"}, "notes": ["Some of the clean face's values are from a cell of another width."], "notes_on_the_results": {"doubts": ["H*, with the layer, moves an atom of the slab by about 1.4 Å, so it doesn't simply lie on the face as that was cut."]}, "run_times": ["a search for a fragment's layers with the learned potential PET-MAD (270 atoms): 12,859 s on 16 vCPUs (AMD EPYC).", "anneals by molecular dynamics, and relaxations with a learned potential, and not DFT (214 atoms): 112 s on one shared H100.", "relaxations with a learned potential, and not DFT, 2 runs (214 to 215 atoms): 5 to 7 s each on one shared H100.", "rev-vdW-DF2 relaxation of a slab in our DFT code, 9 runs (214 to 215 atoms): 216 to 1,705 s each on 16 vCPUs (AMD EPYC, Intel Xeon).", "rev-vdW-DF2 single point on a slab in our DFT code, with a search for lower electronic states, 4 runs (214 to 215 atoms): 380 to 589 s each on 32 vCPUs (AMD EPYC).", "a search for a fragment's poses with the learned potential PET-MAD (145 atoms): 85 s on 16 vCPUs (AMD EPYC).", "a search for a fragment's poses among spectators with the learned potential PET-MAD (215 atoms): 2,355 s on 16 vCPUs (Intel Xeon).", "r²SCAN+rVV10 single point on a slab in our DFT code, with a search for lower electronic states, 3 runs (214 to 215 atoms): 194 to 419 s each on 32 vCPUs (AMD EPYC, Intel Xeon).", "optB88-vdW single point on a slab in our DFT code, with a search for lower electronic states, 3 runs (214 to 215 atoms): 65 to 160 s each on 32 vCPUs (AMD EPYC, Intel Xeon).", "RPBE single point on a slab in our DFT code, with a search for lower electronic states, 3 runs (214 to 215 atoms): 63 to 92 s each on 32 vCPUs (AMD EPYC, Intel Xeon).", "rev-vdW-DF2 single point on a slab in our DFT code, with a search for lower electronic states, 2 runs (214 atoms): 122 to 186 s each on 16 vCPUs (Intel Xeon).", "rev-vdW-DF2 force constants of an adsorbate by finite differences in our DFT code (215 atoms): 237 s on 16 vCPUs (AMD EPYC)."]}